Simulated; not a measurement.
{"formula": "Rh9Ir2Cu", "space_group": "P4/mmm", "property": "Bader charges", "method": {"name": "r²SCAN, with Bader's analysis of the density", "program": "our DFT code", "known_error": "In our tests on over 100 crystals, our DFT code's and VASP's mean charges of an element differed by 0.01 e in the median, and by about 0.3 e at most, in perchlorates, where our DFT code's match a calculation with all the electrons."}, "notes": ["Sites are numbered by element in the order of the structure's list, and are given only where an element's atoms differ by 0.05 e or more.", "A Bader charge is not an oxidation state: in a salt it's usually smaller, and in an alloy it also counts how the atoms share the space.", "Our own script averages the atoms' charges, and gives any maximum of the density on a bond between two like atoms of a non-metal or metalloid to those atoms.", "Electrons between the atoms, as in an electride, count as an atom's unless the density has a maximum there.", "The values leave out spin–orbit coupling."], "structure": {"cell": {"a": 3.798, "c": 11.366}, "sites": [["Rh", "1a", 0, 0, 0], ["Rh", "2e", 0, 0.5, 0.5], ["Rh", "2g", 0, 0, 0.3344], ["Rh", "4i", 0, 0.5, 0.1657], ["Ir", "2h", 0.5, 0.5, 0.3288], ["Cu", "1c", 0.5, 0.5, 0]], "relaxed_in": "r²SCAN", "starting_structure": "a calculated one from the Alexandria database"}, "values": {"mean_charges_e": {"Rh": 0.01, "Ir": -0.14, "Cu": 0.23}, "charges_of_unlike_sites_e": {"Rh1": -0.08, "Rh2": 0.05, "Rh3": 0.06, "Rh4": -0.02}, "mean_basin_volumes_Å3": {"Rh": 13.7, "Ir": 15.2, "Cu": 10.6}}, "ground_state": {"method": "r²SCAN", "program": "our DFT code", "energy_above_hull_meV_per_atom": 27, "magnetic_order": "none"}, "run_times": {"this_property": ["Our DFT code, r²SCAN single point with Bader charges (12 atoms, 486 k-points): 50 s on 4 vCPUs (Intel Xeon)."]}}